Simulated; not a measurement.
{"material": "amorphous B₀.₅Ti₀.₅O₁.₀₇N₀.₄₆ on 4H-SiC", "family": "amorphous insulators on GaN and silicon carbide", "design": {"channel": "4H-SiC", "host": "B", "guest": "Ti", "share": 0.5, "nitrogen": 0.3}, "what": "one cell of amorphous B₀.₅Ti₀.₅O₁.₀₇N₀.₄₆", "formula": "Ti24B24N22O51", "method": "Quenched from the melt with the learned potential PET-MAD, which also gave the vibrations, and relaxed with its cell in r²SCAN (our DFT code). The gap with vibrations is from one snapshot, so its difference from the gap at rest is noisy. A gap is at Γ. It passes over one filled level for every 20 anions, and up to as many empty ones that are spread over fewer than ten atoms. The optical permittivity is from r²SCAN in VASP.", "check_against_measurements": {"summary": "Barriers for holes were compared with 18 photoemission values from three groups, mostly of simple oxides on GaN. A change of insulator within one group's values was 0.63 eV off, against 1.03 eV for predicting no change, but among the metal oxides alone it was hardly better than predicting no change. Barriers for electrons failed the same check (1.6 eV off, no better than no change), and oxynitrides, the interface's own dipole and the other properties are unchecked.", "properties": {"barrier for holes": {"bar": "missed, with an error in a change of 0.63 eV, where 0.5 was allowed and predicting no change gives 1.03", "least_change_taken_as_resolved": "0.65 eV"}}, "failed": {"barrier for electrons": "an error in a change of 1.63 eV, against a bar of 0.50 and 1.60 for predicting no change"}}, "known_limit": "Against 12 measured cases on GaN and SiC, ten of this method's conduction edges were within about 0.8 eV, as often high as low. MgO's was about 3 eV too low, and that of an oxide of Al and Ti 1.5 eV too high. So a change in the barrier for electrons between insulators was no better than predicting none.", "caveats": ["By our own rule, a cell is partly crystallised if its cations' strongest Bragg peak is over half a perfect crystal's. Glassy ones have 0.15 to 0.4 of it, and some lie between.", "The hybrid's gaps of these glasses can miss those of real films by about 2 eV either way. Silica's is 9.9 eV against a measured 8.9 (Afanas'ev and Stesmans, 2000), and MgO's barriers on GaN are 2.3 eV for holes and 0.1 for electrons, against a measured 1.2 and 2.8 (Supardan and colleagues, 2019)."], "quench_ps": 14.7, "partly_crystallised": false, "density_g_cm3": 2.766, "optical_permittivity_zz": 4.257, "gap_ev": {"r2scan": 2.531, "hse06": 3.527, "dielectric_dependent_pbe0": 4.154, "dielectric_dependent_pbe0_with_vibrations": 4.166}, "cations": {"B": {"anions_around": 3.083, "median_bond_angstrom": 1.418}, "Ti": {"anions_around": 5.167, "median_bond_angstrom": 1.945}}, "largest_force_left_ev_angstrom": 0.038, "structure_from_learned_potential": {"lattice_angstrom": [[11.476, 0.0, 0.0], [0.0, 11.476, 0.0], [0.0, 0.0, 11.476]], "sites_fractional": [["O", 0.292, 0.9998, 0.9235], ["Ti", 0.9733, 0.8459, 0.8673], ["O", 0.903, 0.7488, 0.9758], ["Ti", 0.606, 0.1686, 0.8943], ["Ti", 0.0601, 0.7339, 0.6509], ["B", 0.2434, 0.7389, 0.4938], ["B", 0.7568, 0.5829, 0.799], ["O", 0.803, 0.518, 0.7104], ["O", 0.3, 0.2424, 0.0229], ["N", 0.2035, 0.785, 0.3856], ["Ti", 0.0173, 0.6962, 0.0775], ["B", 0.243, 0.1499, 0.6595], ["Ti", 0.3886, 0.6025, 0.6263], ["Ti", 0.7664, 0.1422, 0.1694], ["O", 0.3522, 0.5985, 0.7863], ["O", 0.6241, 0.8064, 0.4163], ["B", 0.9847, 0.3164, 0.9084], ["N", 0.0419, 0.8871, 0.5409], ["B", 0.1575, 0.5561, 0.478], ["O", 0.0434, 0.7785, 0.2166], ["O", 0.0536, 0.5603, 0.9543], ["B", 0.7157, 0.5965, 0.2076], ["B", 0.7574, 0.4823, 0.3978], ["O", 0.717, 0.9406, 0.2175], ["B", 0.783, 0.7777, 0.719], ["O", 0.4907, 0.4909, 0.592], ["B", 0.4073, 0.6663, 0.8718], ["Ti", 0.8573, 0.1263, 0.7762], ["N", 0.2448, 0.9428, 0.2071], ["N", 0.4687, 0.2033, 0.8022], ["O", 0.8419, 0.9253, 0.4239], ["O", 0.8961, 0.7189, 0.4004], ["B", 0.9344, 0.6152, 0.4497], ["N", 0.4572, 0.9314, 0.1566], ["O", 0.5192, 0.6439, 0.9044], ["O", 0.1821, 0.6471, 0.1194], ["O", 0.7, 0.881, 0.9642], ["B", 0.3024, 0.2122, 0.1378], ["N", 0.2291, 0.0177, 0.6193], ["O", 0.8566, 0.2407, 0.4689], ["N", 0.2218, 0.1882, 0.7831], ["O", 0.3808, 0.7369, 0.1898], ["B", 0.1985, 0.9047, 0.6599], ["B", 0.4617, 0.2165, 0.6794], ["Ti", 0.228, 0.7757, 0.2242], ["Ti", 0.1006, 0.0506, 0.5059], ["O", 0.4915, 0.121, 0.3871], ["Ti", 0.6047, 0.9653, 0.0848], ["O", 0.4861, 0.7228, 0.6137], ["O", 0.9378, 0.5578, 0.1162], ["O", 0.2383, 0.4026, 0.7479], ["O", 0.7039, 0.5203, 0.2997], ["Ti", 0.1837, 0.5184, 0.8505], ["O", 0.2492, 0.0533, 0.394], ["Ti", 0.0759, 0.3165, 0.4872], ["B", 0.3557, 0.997, 0.176], ["Ti", 0.8841, 0.9222, 0.5751], ["N", 0.8182, 0.2598, 0.6733], ["N", 0.88, 0.9726, 0.8746], ["O", 0.098, 0.3518, 0.8721], ["O", 0.5167, 0.07, 0.9803], ["O", 0.7656, 0.3009, 0.1507], ["O", 0.1021, 0.8271, 0.9866], ["Ti", 0.2911, 0.4032, 0.3109], ["B", 0.7442, 0.2671, 0.4294], ["O", 0.2522, 0.2789, 0.2245], ["O", 0.3079, 0.5049, 0.1929], ["O", 0.7278, 0.8576, 0.642], ["N", 0.1328, 0.8672, 0.7621], ["O", 0.0457, 0.1829, 0.3854], ["O", 0.3601, 0.1151, 0.1707], ["Ti", 0.2286, 0.8623, 0.8995], ["O", 0.7012, 0.0998, 0.7883], ["N", 0.6992, 0.3812, 0.4595], ["N", 0.7466, 0.074, 0.0238], ["Ti", 0.8415, 0.4108, 0.6022], ["B", 0.1861, 0.3063, 0.7957], ["O", 0.566, 0.7774, 0.0866], ["O", 0.9138, 0.1127, 0.2358], ["B", 0.7793, 0.9729, 0.9525], ["N", 0.9182, 0.3933, 0.979], ["O", 0.7348, 0.5399, 0.9075], ["N", 0.7215, 0.7028, 0.794], ["O", 0.6807, 0.5586, 0.0995], ["O", 0.2743, 0.517, 0.9866], ["B", 0.9708, 0.4989, 0.0164], ["B", 0.1906, 0.9931, 0.3066], ["O", 0.5989, 0.1227, 0.2031], ["Ti", 0.7503, 0.8306, 0.3204], ["B", 0.5846, 0.1404, 0.3188], ["B", 0.8625, 0.1906, 0.5821], ["B", 0.4643, 0.808, 0.1446], ["N", 0.0643, 0.9873, 0.3343], ["N", 0.2692, 0.6147, 0.5071], ["N", 0.9099, 0.7821, 0.7057], ["Ti", 0.6577, 0.6901, 0.9629], ["B", 0.0002, 0.0977, 0.3106], ["O", 0.9478, 0.2106, 0.8736], ["N", 0.8612, 0.515, 0.4554], ["Ti", 0.7506, 0.4053, 0.0288], ["N", 0.1631, 0.4402, 0.423], ["N", 0.9207, 0.0808, 0.6086], ["O", 0.5537, 0.2598, 0.6131], ["O", 0.2419, 0.799, 0.6007], ["O", 0.1176, 0.6232, 0.7488], ["B", 0.2567, 0.5545, 0.0969], ["Ti", 0.3839, 0.0676, 0.4969], ["O", 0.7544, 0.7067, 0.2193], ["O", 0.4807, 0.9562, 0.5584], ["O", 0.6593, 0.3146, 0.9453], ["Ti", 0.5338, 0.3702, 0.5045], ["O", 0.0022, 0.3886, 0.6021], ["O", 0.4275, 0.373, 0.3861], ["Ti", 0.3422, 0.1486, 0.8988], ["Ti", 0.5791, 0.8373, 0.5618], ["Ti", 0.0335, 0.8189, 0.3822], ["O", 0.1533, 0.2047, 0.5758], ["O", 0.3475, 0.7578, 0.9153], ["O", 0.6906, 0.1809, 0.3694], ["N", 0.3622, 0.1822, 0.6089], ["N", 0.0526, 0.6275, 0.5019]]}, "structure_after_r2scan": {"lattice_angstrom": [[11.427, 0.122, 0.005], [0.122, 11.726, -0.192], [0.005, -0.192, 11.351]], "sites_fractional": [["O", 0.3147, 0.9891, 0.9066], ["Ti", 0.9768, 0.8515, 0.8546], ["O", 0.91, 0.7591, 0.9642], ["Ti", 0.6033, 0.1816, 0.8919], ["Ti", 0.0712, 0.7159, 0.6481], ["B", 0.2412, 0.7342, 0.4835], ["B", 0.7667, 0.5859, 0.8174], ["O", 0.8175, 0.5022, 0.7485], ["O", 0.2989, 0.2338, 0.0247], ["N", 0.1989, 0.7823, 0.3776], ["Ti", 0.0232, 0.7101, 0.0676], ["B", 0.2385, 0.1411, 0.6658], ["Ti", 0.399, 0.6079, 0.6091], ["Ti", 0.7761, 0.1452, 0.161], ["O", 0.357, 0.5881, 0.767], ["O", 0.6253, 0.8272, 0.4167], ["B", 0.9813, 0.3253, 0.9216], ["N", 0.0576, 0.8879, 0.5443], ["B", 0.1639, 0.5519, 0.4726], ["O", 0.0455, 0.7981, 0.2077], ["O", 0.0551, 0.5634, 0.9535], ["B", 0.685, 0.561, 0.241], ["B", 0.7575, 0.4732, 0.4278], ["O", 0.7279, 0.9004, 0.2009], ["B", 0.7915, 0.7699, 0.7082], ["O", 0.5105, 0.5072, 0.5665], ["B", 0.4015, 0.6645, 0.851], ["Ti", 0.8663, 0.1366, 0.7758], ["N", 0.2505, 0.9528, 0.2126], ["N", 0.4671, 0.206, 0.8009], ["O", 0.8619, 0.9007, 0.4207], ["O", 0.9087, 0.7048, 0.3779], ["B", 0.9379, 0.6121, 0.4465], ["N", 0.4621, 0.9387, 0.1499], ["O", 0.5173, 0.664, 0.8767], ["O", 0.19, 0.6635, 0.108], ["O", 0.6954, 0.8895, 0.9403], ["B", 0.3022, 0.2124, 0.1414], ["N", 0.2221, 0.0134, 0.6183], ["O", 0.7871, 0.1635, 0.4674], ["N", 0.2197, 0.1802, 0.7928], ["O", 0.3897, 0.7492, 0.1872], ["B", 0.1692, 0.9, 0.6343], ["B", 0.4526, 0.2242, 0.6783], ["Ti", 0.235, 0.7874, 0.2193], ["Ti", 0.0937, 0.056, 0.5133], ["O", 0.4882, 0.0932, 0.3888], ["Ti", 0.6148, 0.9645, 0.0864], ["O", 0.4854, 0.7325, 0.6079], ["O", 0.9413, 0.5841, 0.1179], ["O", 0.2405, 0.387, 0.7576], ["O", 0.6765, 0.4997, 0.3442], ["Ti", 0.1849, 0.5099, 0.8521], ["O", 0.2431, 0.0676, 0.4], ["Ti", 0.0891, 0.316, 0.4958], ["B", 0.3602, 0.0048, 0.1798], ["Ti", 0.8919, 0.9127, 0.5778], ["N", 0.8553, 0.2564, 0.6538], ["N", 0.8789, 0.9764, 0.8537], ["O", 0.0958, 0.3504, 0.8809], ["O", 0.5259, 0.0863, 0.9857], ["O", 0.771, 0.2948, 0.147], ["O", 0.1048, 0.8435, 0.9804], ["Ti", 0.2912, 0.41, 0.306], ["B", 0.7201, 0.2567, 0.444], ["O", 0.2483, 0.2846, 0.2236], ["O", 0.299, 0.5175, 0.1946], ["O", 0.734, 0.8536, 0.6404], ["N", 0.1273, 0.8635, 0.7541], ["O", 0.023, 0.1917, 0.401], ["O", 0.3641, 0.1208, 0.1793], ["Ti", 0.2287, 0.8649, 0.8865], ["O", 0.7106, 0.124, 0.7838], ["N", 0.7287, 0.3703, 0.494], ["N", 0.755, 0.0653, 0.022], ["Ti", 0.8559, 0.4148, 0.6187], ["B", 0.1854, 0.2975, 0.8069], ["O", 0.5683, 0.7831, 0.0732], ["O", 0.9151, 0.1149, 0.2351], ["B", 0.7805, 0.9754, 0.9354], ["N", 0.9181, 0.408, 0.9918], ["O", 0.7335, 0.5709, 0.9337], ["N", 0.7315, 0.698, 0.7811], ["O", 0.6643, 0.5042, 0.1385], ["O", 0.2804, 0.5191, 0.9837], ["B", 0.9704, 0.5136, 0.0219], ["B", 0.1897, 0.0057, 0.3103], ["O", 0.6272, 0.1001, 0.2253], ["Ti", 0.7514, 0.8071, 0.3172], ["B", 0.5741, 0.1382, 0.3277], ["B", 0.8559, 0.1669, 0.5685], ["B", 0.4693, 0.8175, 0.1377], ["N", 0.0628, 0.9987, 0.3386], ["N", 0.2744, 0.6129, 0.492], ["N", 0.9182, 0.7753, 0.6948], ["Ti", 0.6513, 0.718, 0.936], ["B", 0.9951, 0.1044, 0.3183], ["O", 0.9371, 0.2223, 0.8897], ["N", 0.8596, 0.5231, 0.4735], ["Ti", 0.7466, 0.4067, 0.0373], ["N", 0.1697, 0.4346, 0.4243], ["N", 0.9255, 0.0683, 0.6048], ["O", 0.5314, 0.2819, 0.6105], ["O", 0.2395, 0.792, 0.5928], ["O", 0.1231, 0.6137, 0.7474], ["B", 0.2591, 0.5647, 0.0937], ["Ti", 0.3782, 0.0585, 0.5061], ["O", 0.7106, 0.6726, 0.2466], ["O", 0.4859, 0.9637, 0.5811], ["O", 0.6565, 0.3245, 0.9417], ["Ti", 0.5429, 0.3744, 0.4894], ["O", 0.0172, 0.4031, 0.6007], ["O", 0.4254, 0.3757, 0.3803], ["Ti", 0.3468, 0.1401, 0.9], ["Ti", 0.5809, 0.8447, 0.5663], ["Ti", 0.0277, 0.828, 0.3715], ["O", 0.1476, 0.2015, 0.5898], ["O", 0.3279, 0.7435, 0.9012], ["O", 0.6222, 0.2427, 0.3741], ["N", 0.3568, 0.1758, 0.6125], ["N", 0.0572, 0.6205, 0.4992]]}, "run_times": ["r²SCAN and HSE06 on the channel's crystal in our DFT code (8 atoms): 8 s on 16 vCPUs (Intel Xeon).", "melt, quench and vibrations of the glass with PET-MAD, 6 runs (121 atoms): 1,497 to 3,290 s each on 4 vCPUs (AMD EPYC, Intel Xeon).", "r²SCAN relaxation of the glass in our DFT code, 6 runs (121 atoms): 333 to 640 s each on 16 vCPUs (AMD EPYC, Intel Xeon).", "levels of the glass in our DFT code, once with HSE06 and twice with dielectric-dependent PBE0, 6 runs (121 atoms): 340 to 1,457 s each on 16 vCPUs (AMD EPYC, Intel Xeon).", "melt and quench of the insulator on the channel with PET-MAD, 10 runs (294 atoms): 616 to 1,744 s each on 16 vCPUs (AMD EPYC, Intel Xeon).", "r²SCAN relaxation of the stack in our DFT code, 10 runs (390 atoms): 265 to 1,107 s each on 16 vCPUs (Intel Xeon)."]}